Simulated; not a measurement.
{"formula": "NaBa2Fe2N3", "space_group": "C2/c", "property": "magnetic ground state among collinear orders", "method": {"name": "r²SCAN", "program": "dft", "known_error": "On insulators without a U in our tests, it told rightly whether a magnet has a net moment or is an antiferromagnet in 124 of 135, missed measured ordered moments by 0.4 μB on average, and gave an order to 9 of 22 that really have none. Its competing phases and elements may have used any of our builds. Put on one zero, their energies agreed within 0.13 meV per atom in nine of ten, but about one magnetic run in fifty ended in another state."}, "notes": ["The moments are spins alone, and a site's is that within a sphere whose radius is about 0.4 of its atom's shortest bond.", "A label such as N2 counts that element's sites, in the structure's order."], "caution": "Some of these results are doubtful; see the notes after them.", "values": {"magnetic_order": "antiferromagnetic", "kind_of_order_is_decided_in_this_method": true, "net_moment_μB_per_formula_unit": 0.0, "site_moments_μB": {"Fe": [2.47, -2.47], "N2": [0.04, -0.04]}, "list_of_orders": [{"order": "the ground state's order (spins opposed in all of the Fe–Fe pairs at 2.45 Å, all at 2.71 Å, none at 5.07 Å and all at 5.45 Å)", "energy_meV_per_magnetic_atom": -487}, {"order": "spins opposed in all of the Fe–Fe pairs at 2.45 Å, all at 2.71 Å, all at 5.07 Å and 1/8 at 5.45 Å", "energy_meV_per_magnetic_atom": -484}, {"order": "spins opposed in all of the Fe–Fe pairs at 2.45 Å, all at 2.71 Å, none at 5.07 Å and 3/4 at 5.45 Å", "energy_meV_per_magnetic_atom": -482}, {"order": "spins opposed in all of the Fe–Fe pairs at 2.45 Å, none at 2.71 Å, all at 5.07 Å and half at 5.45 Å", "energy_meV_per_magnetic_atom": -293}, {"order": "parallel spins (1.9 μB on Fe)", "energy_meV_per_magnetic_atom": 0}]}, "structure": {"cell": {"a": 6.787, "b": 11.837, "c": 7.22, "beta": 90.25}, "sites": [["Na", "4e", 0, 0.1926, 0.25], ["Ba", "8f", 0.2483, 0.4354, 0.4002], ["Fe", "8f", 0.1292, 0.2922, 0.894], ["N", "4e", 0, 0.6001, 0.25], ["N", "8f", 0.161, 0.1399, 0.9662]], "relaxed_in": "r²SCAN", "starting_structure": "a calculated one from the Open Quantum Materials Database"}, "ground_state": {"method": "r²SCAN", "program": "dft", "energy_above_hull_meV_per_atom": 0}, "notes_on_the_results": {"notes": ["By their coarse meshes of k-points, the list's energies can be several meV off.", "Spins are opposed in all of the Fe–Fe pairs at 2.45 Å and in all at 2.71 Å. The spins form alternating (111) layers, 2.1 to 2.5 Å apart.", "This is the lowest state found from 28 collinear starts. The list's distances and energies, per Fe, are from rougher runs with fewer k-points, on one structure close to the final one. With the two compared states relaxed and with the full k-points, this state lies 455 meV per Fe below parallel spins. The list leaves out further states, from −149 up. In the list, the state at 0 is a metal.", "Parallel spins gain 7.7 meV per Fe when they are relaxed from the opposed order's symmetrised structure and larger moments. That shifts atoms by up to 0.05 Å, and the gain includes any tilts or other moves that come with it. The comparison of the orders is with that state.", "Without a U, the gap in r²SCAN of a compound with moments on an open d shell can be several times too narrow."]}}